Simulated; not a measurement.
{"material": "amorphous Ga₂O₃", "defect": "W in place of Ga", "method": "These results are calculated by density functional theory, in the hybrid HSE06 unless a key names another functional. The film is modelled by 6 periodic cells, with no surface, which were chosen from 8 for a low energy and a wide gap. First the learned potential PET-MAD-S 1.6 quenched them from the melt at about 50 K/ps, with springs to keep hot anions from pairing. r²SCAN then aged each by keeping whichever of over 100 local disturbances lowered it, and r²SCAN+rVV10 relaxed it to zero stress. Plain r²SCAN then relaxed its atoms once more. Each site is a random Ga atom of a cell. The film only relaxes about the defect, and isn't melted or annealed with it, so an impurity that was there during growth may be bonded otherwise. Our plane-wave PAW DFT code relaxed each charge at fixed volume and spin, first in r²SCAN (500 eV) from distorted starts and from the neighbouring charges' structures, and then in HSE06 (450 eV) from the best of those, at the k-point (¼, ¼, ¼), with Γ too for the band edges. Spin–orbit coupling and zero-point motion are left out. Charged cells have Kumagai and Oba's correction, and vertical levels that of Gake et al., both in our own code, with the film's dielectric constants from perturbation theory in r²SCAN, at Γ in one to three of its cells.", "known_error": "In our tests, mostly on vacancies, H and main-group guests in oxides and nitrides, a site's thermodynamic level in HSE06 moved by 0.05 eV in VASP at the same structures (root mean square), by 0.2 in a cell four times as large, and by 0.2 with 60% more starts, which moved a mean of six sites by 0.1. Most hardly moved, and a few by 1 eV or more. Those starts moved HSE06's vertical levels by 0.4 eV, and formation energies in both HSE06 and r²SCAN by 0.2, apart from two sites in Si₃N₄. Where we compared them, HSE06's gaps of such cells lay from about 1.5 eV under measured ones (SiO₂ and AlN) to about 1 over (Nb₂O₅), so whether a level near an edge is in a real film's gap isn't settled.", "check_against_measurements": "In HSE06, eleven vertical levels in amorphous oxides were 0.9 eV from measured absorption, photoemission and detrapping energies (root mean square), which misses our bar of 0.6, though an absorption also has the attraction that these leave out. The error in a change was 1.2 eV, against 2.1 for predicting none. HSE06's thermodynamic levels in two silicate glasses failed against redox potentials in melts: under 80% of pairs were in order, and changes were worse than predicting none. A melt compensates each charge and these cells don't, and the errors follow the defect's charge, by about 1 eV for each unit.", "definitions": "A level is the Fermi level at which two relaxed charges are equal in energy, whatever barrier lies between them. A vertical level keeps the atoms of its first charge, and has no attraction between electron and hole. Each method's edges are its own highest filled and lowest empty levels of the same cell with nothing added. They can be tail states, and they and the film's own traps can lie on the miscoordinated atoms that a fast quench leaves. U is the level at which a charge gains an electron less that at which it loses one. It is given only at sites where every carrier is on or beside the defect, and the spin on the W changes in both steps with no bond between anions made or broken, so its mean needn't be the difference of the mean levels. A carrier counts as spread if under about half of it lies in a sphere of 15 atoms' volume. So small a cell can't hold a shallow, hydrogen-like state. A state with no unpaired electron is spin-restricted. Each method has its own state of each charge, which is the lowest that it found, except that one with a spread carrier has to be 0.7 eV lower to count, and one with a carrier trapped elsewhere 0.5 eV. Charges that weren't tried can be lower, as the film itself can trap further carriers. A bond is any contact within 0.45 Å of the covalent radii's sum that no third atom bridges at over 80°. Formation energies have the Fermi level at the method's own valence edge, and exchange atoms with bcc W and α-Ga. They leave out what the glass itself gained, where undoing the defect shows a gain. If the W held all the change, its formal valence would be the charge plus 3. An atom's spin or share is that in its Voronoi cell.", "charges_tried": ["+3", "+2", "+1", "0", "−1"], "site": "4 of 6", "place_angstrom": [0.95, 8.21, 8.66], "bonds_of_the_Ga_that_was_there_in_r2scan": "O at 1.82, O at 1.82, O at 1.83, O at 1.88 Å", "the_host_cells_atoms_by_number_of_bonds_in_r2scan": {"Ga": {"4": 15, "5": 23, "6": 4}, "O": {"3": 53, "4": 10}}, "structure_before_relaxing_made_from_the_r2scan_host": {"lattice_angstrom": [[10.569, -0.073, -0.268], [-0.071, 10.594, 0.08], [-0.266, 0.076, 10.57]], "positions_angstrom": {"Ga1": [5.75, 8.42, 4.75], "Ga2": [0.6, 3.63, 4.98], "Ga3": [1.84, 9.27, 3.07], "Ga4": [3.6, 7.51, 6.93], "Ga5": [6.19, 9.57, 7.2], "Ga6": [1.08, 9.78, 0.24], "Ga7": [9.38, 9.26, 2.07], "Ga8": [5.06, 2.81, 3.34], "Ga9": [3.12, 1.49, 0.92], "Ga10": [7.86, 6.61, 6.37], "Ga11": [5.91, 2.19, 6.37], "Ga12": [7.28, 0.48, 4.23], "Ga13": [10.01, 6.97, 4.43], "Ga14": [1.47, 3.83, 9.96], "Ga15": [7.93, 7.07, 0.19], "Ga16": [7.8, 3.69, 4.24], "Ga17": [5.35, 0.47, 9.79], "Ga18": [3.54, 5.74, 9.87], "Ga19": [9.54, 4.31, 1.7], "Ga20": [6.12, 4.52, 1.06], "Ga21": [9.98, 2.07, 9.99], "Ga22": [9.15, 9.82, 6.56], "Ga23": [0.94, 1.61, 7.55], "Ga24": [3.84, 2.69, 8.31], "Ga25": [8.58, 10.05, 9.67], "Ga26": [7.16, 2.46, 9.34], "Ga27": [0.76, 6.53, 0.89], "Ga28": [4.34, 7.13, 2.34], "Ga29": [9.33, 5.62, 9.03], "Ga30": [4.71, 10.16, 2.38], "Ga31": [2.49, 4.43, 2.23], "Ga32": [7.83, 1.65, 1.48], "Ga33": [2.11, 6.01, 4.49], "Ga34": [7.45, 6.41, 3.06], "Ga35": [10.12, 1.03, 3.78], "Ga36": [4.97, 4.96, 5.73], "Ga37": [6.31, 5.44, 8.51], "Ga38": [8.95, 3.47, 7.28], "Ga39": [2.84, 1.27, 5.24], "Ga40": [1.12, 9.18, 5.79], "Ga41": [4.0, 8.6, 9.93], "O42": [0.43, -0.04, 6.88], "O43": [8.92, 7.64, 2.99], "O44": [-0.41, 0.32, 0.46], "O45": [7.54, 6.81, 8.97], "O46": [5.89, 4.25, 4.35], "O47": [6.12, 6.02, 6.78], "O48": [4.56, 4.07, 2.01], "O49": [2.29, 5.37, 0.38], "O50": [9.59, 3.0, 3.75], "O51": [5.73, 6.98, 3.63], "O52": [3.86, 1.63, 9.93], "O53": [7.19, 0.71, 10.33], "O54": [4.38, 1.34, 2.3], "O55": [2.17, 10.56, 1.52], "O56": [2.04, 2.95, 1.13], "O57": [0.43, 5.53, 5.16], "O58": [4.7, 8.76, 6.19], "O59": [2.31, 4.08, 4.12], "O60": [7.86, 4.58, 2.51], "O61": [4.3, 7.1, 0.54], "O62": [6.68, 6.37, 1.3], "O63": [6.91, 2.1, 3.29], "O64": [10.26, 9.3, 9.02], "O65": [3.53, 6.12, 5.72], "O66": [3.68, 8.76, 2.95], "O67": [2.22, 9.07, 9.74], "O68": [0.75, 8.31, 1.51], "O69": [6.37, 0.44, 5.93], "O70": [5.17, 9.58, 8.74], "O71": [8.52, 0.3, 2.54], "O72": [7.92, 9.82, 7.95], "O73": [8.43, 8.77, 0.51], "O74": [5.74, 1.76, 8.3], "O75": [0.14, 10.06, 3.44], "O76": [9.33, 5.82, 0.39], "O77": [2.75, 1.69, 7.1], "O78": [1.07, 1.89, 9.39], "O79": [8.8, 1.91, 8.52], "O80": [5.22, 4.94, 9.88], "O81": [4.89, 3.67, 7.04], "O82": [0.3, 6.75, 9.53], "O83": [6.77, 2.88, 0.52], "O84": [4.49, 2.01, 4.93], "O85": [3.97, 7.07, 8.64], "O86": [7.25, 8.35, 5.93], "O87": [0.05, 3.09, 6.8], "O88": [1.87, 8.08, 7.09], "O89": [2.86, 4.19, 8.85], "O90": [5.04, 9.78, 0.63], "O91": [2.44, 10.11, 4.85], "O92": [8.91, 0.4, 5.08], "O93": [0.57, 5.19, 2.26], "O94": [6.11, 9.78, 3.55], "O95": [9.38, 2.64, 0.97], "O96": [9.92, 8.24, 5.85], "O97": [7.6, 4.12, 8.68], "O98": [9.11, 5.48, 7.18], "O99": [8.26, 5.86, 4.7], "O100": [1.15, 1.82, 4.69], "O101": [10.25, 3.99, 9.39], "O102": [7.62, 3.04, 6.01], "O103": [1.25, 7.81, 4.33], "O104": [2.91, 6.18, 2.83], "W105": [0.95, 8.21, 8.66]}}, "gap_in_hse06_ev": 3.67, "gap_in_r2scan_ev": 2.52, "levels": [{"charges": "+3/+2", "above_valence_edge_in_hse06_ev": 2.47, "below_conduction_edge_in_hse06_ev": 1.2, "above_valence_edge_in_r2scan_ev": 1.77}, {"charges": "+2/+1", "above_valence_edge_in_hse06_ev": 3.75, "below_conduction_edge_in_hse06_ev": -0.08, "above_valence_edge_in_r2scan_ev": 2.97, "notes_on_hse06": ["Here it lies above the conduction edge, so charge +1 is at best metastable."]}, {"charges": "+1/0", "above_valence_edge_in_hse06_ev": 3.62, "below_conduction_edge_in_hse06_ev": 0.06, "above_valence_edge_in_r2scan_ev": 2.67, "notes_on_hse06": ["Here neither charge is the lowest anywhere in the gap."]}, {"charges": "0/−1", "above_valence_edge_in_hse06_ev": 4.67, "below_conduction_edge_in_hse06_ev": -0.99, "above_valence_edge_in_r2scan_ev": 3.77, "notes_on_hse06": ["Here it lies above the conduction edge, so charge −1 is at best metastable."]}, {"charges": "+2/0", "above_valence_edge_in_hse06_ev": 3.68, "below_conduction_edge_in_hse06_ev": -0.01, "above_valence_edge_in_r2scan_ev": 2.82, "notes_on_hse06": ["Here it lies above the conduction edge, so charge 0 is at best metastable."]}], "vertical_levels": [{"from_charge": "+2", "to_charge": "+3", "above_valence_edge_in_hse06_ev": 1.03, "below_conduction_edge_in_hse06_ev": 2.65}, {"from_charge": "+1", "to_charge": "+2", "above_valence_edge_in_hse06_ev": 1.91, "below_conduction_edge_in_hse06_ev": 1.76}, {"from_charge": "0", "to_charge": "+1", "above_valence_edge_in_hse06_ev": 2.24, "below_conduction_edge_in_hse06_ev": 1.43}, {"from_charge": "−1", "to_charge": "0", "above_valence_edge_in_hse06_ev": 3.67, "below_conduction_edge_in_hse06_ev": 0.01}], "u_by_charge_in_hse06_ev": {"+2": 1.28, "+1": -0.14, "0": 1.05}, "states_in_hse06": [{"charge": "+3", "unpaired_electrons": 0, "lowest_of_the_charges_tried_at_fermi_levels": "below 2.47 eV", "formation_energy_in_r2scan_ev": -5.06, "correction_included_in_hse06_ev": 1.62, "bonds_of_the_added_W": "O at 1.70, O at 1.77, O at 1.93, O at 1.97, O at 2.10, O at 2.48 Å", "unpaired_electrons_tried_in_either_method": [0], "starts": {"HSE06": 1, "r²SCAN": 7}, "largest_force_ev_per_angstrom": 0.024, "relaxed_positions_of_atoms_that_moved_over_0.15_angstrom": {"Ga1": [6.04, 8.4, 4.71], "Ga4": [3.79, 7.54, 6.87], "Ga5": [6.06, 9.79, 7.27], "Ga7": [9.31, 9.21, 2.22], "Ga18": [3.41, 5.8, 9.82], "Ga19": [9.7, 3.9, 2.07], "Ga22": [8.97, 9.61, 6.49], "Ga25": [8.34, 10.03, 9.72], "Ga27": [0.76, 6.48, 1.16], "Ga29": [9.07, 5.42, 9.06], "Ga37": [6.17, 5.49, 8.52], "Ga40": [1.24, 9.32, 5.64], "O42": [0.42, -0.23, 7.02], "O44": [-0.36, 0.17, 0.07], "O49": [2.1, 5.51, 0.27], "O58": [4.99, 8.71, 6.17], "O60": [8.01, 4.52, 2.54], "O62": [6.81, 6.25, 1.24], "O64": [9.9, 8.67, 8.93], "O67": [1.94, 9.0, 9.57], "O70": [4.94, 9.71, 8.71], "O76": [9.64, 6.2, 0.11], "O80": [5.07, 4.94, 9.85], "O82": [0.8, 6.54, 8.6], "O86": [7.6, 8.29, 5.78], "O88": [2.17, 8.42, 6.99], "O90": [4.88, 9.82, 0.6], "O91": [2.55, 10.2, 4.74], "O93": [0.54, 5.09, 2.37], "O95": [9.44, 2.46, 0.98], "O96": [10.15, 8.05, 6.22], "O97": [7.51, 4.21, 8.78], "W105": [0.72, 8.2, 8.25]}}, {"charge": "+2", "unpaired_electrons": 1, "carriers": "on or beside the defect", "lowest_of_the_charges_tried_at_fermi_levels": "above 2.47 eV", "formation_energy_in_r2scan_ev": -3.29, "correction_included_in_hse06_ev": 0.8, "bonds_of_the_added_W": "O at 1.74, O at 1.90, O at 1.94, O at 1.97, O at 2.23, O at 2.30 Å", "atoms_with_most_spin": [{"atom": "W105", "spin": 0.74}], "unpaired_electrons_tried_in_either_method": [1], "starts": {"HSE06": 1, "r²SCAN": 11}, "largest_force_ev_per_angstrom": 0.02, "relaxed_positions_of_atoms_that_moved_over_0.15_angstrom": {"Ga1": [6.02, 8.42, 4.69], "Ga2": [0.66, 3.61, 5.12], "Ga4": [3.77, 7.56, 6.86], "Ga5": [6.1, 9.75, 7.28], "Ga15": [8.1, 7.1, 0.12], "Ga19": [9.68, 3.98, 2.11], "Ga22": [8.98, 9.62, 6.48], "Ga27": [0.83, 6.51, 1.2], "Ga40": [1.18, 9.28, 5.55], "O42": [0.43, -0.24, 7.06], "O49": [2.1, 5.54, 0.22], "O51": [5.83, 7.03, 3.52], "O58": [5.0, 8.7, 6.17], "O62": [6.86, 6.28, 1.2], "O64": [10.1, 9.07, 9.18], "O67": [2.02, 9.06, 9.6], "O70": [4.99, 9.67, 8.73], "O75": [0.16, 9.98, 3.6], "O76": [9.73, 6.21, 0.12], "O82": [0.49, 6.71, 8.63], "O86": [7.58, 8.3, 5.77], "O88": [2.19, 8.47, 6.92], "O90": [4.87, 9.8, 0.61], "O91": [2.53, 10.2, 4.71], "O93": [0.57, 5.11, 2.4], "O96": [10.15, 8.13, 6.09], "W105": [0.77, 8.38, 8.23]}}, {"charge": "+1", "unpaired_electrons": 2, "carriers": "on or beside the defect", "formation_energy_in_r2scan_ev": -0.32, "correction_included_in_hse06_ev": 0.31, "bonds_of_the_added_W": "O at 1.89, O at 1.91, O at 1.96, O at 2.07, O at 2.23, O at 2.36 Å", "atoms_with_most_spin": [{"atom": "W105", "spin": 1.48}], "other_minima": [{"uncorrected_energy_over_this_in_hse06_ev": 0.09, "unpaired_electrons": 0}, {"uncorrected_energy_over_this_in_hse06_ev": 0.18, "unpaired_electrons": 0}], "unpaired_electrons_tried_in_either_method": [0, 2], "starts": {"HSE06": 3, "r²SCAN": 14}, "largest_force_ev_per_angstrom": 0.027, "relaxed_positions_of_atoms_that_moved_over_0.15_angstrom": {"Ga10": [8.01, 6.63, 6.43], "Ga22": [8.94, 9.58, 6.5], "Ga25": [8.45, 10.13, 9.73], "Ga40": [1.42, 9.3, 5.64], "Ga41": [3.85, 8.61, 9.9], "O42": [0.48, -0.36, 6.91], "O60": [7.99, 4.6, 2.58], "O64": [10.14, 9.39, 9.06], "O67": [2.02, 8.99, 9.63], "O70": [5.01, 9.62, 8.72], "O88": [2.01, 8.12, 6.93], "O90": [4.88, 9.79, 0.62], "O91": [2.63, 10.23, 4.71], "O96": [9.76, 7.84, 6.33], "O98": [9.13, 5.31, 7.21], "O100": [1.13, 1.74, 4.86], "W105": [0.61, 8.28, 8.29]}}, {"charge": "0", "unpaired_electrons": 1, "carriers": "on or beside the defect", "formation_energy_in_r2scan_ev": 2.35, "bonds_of_the_added_W": "O at 1.89, O at 1.91, O at 1.98, O at 2.03, O at 2.16, Ga at 2.49 Å", "atoms_with_most_spin": [{"atom": "W105", "spin": 0.74}], "other_minima": [{"uncorrected_energy_over_this_in_hse06_ev": 0.53, "unpaired_electrons": 3, "carriers": "some away from the defect"}], "unpaired_electrons_tried_in_either_method": [1, 3], "starts": {"HSE06": 2, "r²SCAN": 16}, "largest_force_ev_per_angstrom": 0.024, "relaxed_positions_of_atoms_that_moved_over_0.15_angstrom": {"Ga1": [5.99, 8.38, 4.79], "Ga4": [3.75, 7.46, 6.96], "Ga5": [5.76, 9.97, 7.25], "Ga10": [7.9, 6.45, 6.32], "Ga11": [5.9, 2.34, 6.34], "Ga17": [5.22, 0.56, 9.85], "Ga19": [9.57, 4.34, 1.55], "Ga22": [8.8, 9.47, 6.62], "Ga25": [8.28, 10.06, 9.61], "Ga35": [10.12, 0.95, 3.92], "Ga37": [6.14, 5.55, 8.49], "O42": [0.81, -0.24, 7.2], "O44": [-0.56, 0.24, 0.24], "O50": [9.6, 2.84, 3.88], "O52": [3.83, 1.78, 10.01], "O58": [4.86, 8.71, 6.19], "O60": [8.01, 4.52, 2.53], "O61": [4.45, 7.02, 0.55], "O64": [9.53, 9.11, 8.4], "O67": [2.31, 8.31, 9.66], "O69": [6.23, 0.58, 5.83], "O70": [4.69, 9.82, 8.71], "O72": [7.42, 9.96, 7.95], "O80": [5.12, 4.81, 9.85], "O82": [0.09, 7.03, 9.54], "O84": [4.43, 2.18, 4.93], "O85": [4.4, 6.92, 8.58], "O86": [7.54, 8.22, 5.81], "O88": [2.11, 8.18, 7.14], "O92": [8.9, 0.23, 5.2], "O96": [10.12, 8.26, 5.87], "O97": [7.48, 4.2, 8.62], "O100": [1.12, 1.74, 4.93], "W105": [0.76, 8.63, 8.59]}}, {"charge": "−1", "unpaired_electrons": 0, "carriers": "on or beside the defect", "formation_energy_in_r2scan_ev": 6.11, "correction_included_in_hse06_ev": -0.01, "bonds_of_the_added_W": "O at 1.87, O at 2.02, O at 2.03, O at 2.06, O at 2.32, Ga at 2.45 Å", "other_minima": [{"uncorrected_energy_over_this_in_hse06_ev": -0.15, "unpaired_electrons": 2, "carriers": "some away from the defect"}, {"uncorrected_energy_over_this_in_hse06_ev": 0.67, "unpaired_electrons": 4, "carriers": "some away from the defect"}], "unpaired_electrons_tried_in_either_method": [0, 2, 4], "starts": {"HSE06": 3, "r²SCAN": 20}, "largest_force_ev_per_angstrom": 0.027, "relaxed_positions_of_atoms_that_moved_over_0.15_angstrom": {"Ga1": [6.03, 8.38, 4.8], "Ga4": [3.76, 7.5, 6.94], "Ga5": [5.84, 9.94, 7.24], "Ga11": [5.89, 2.34, 6.35], "Ga17": [5.22, 0.62, 9.83], "Ga18": [3.43, 5.94, 9.77], "Ga19": [9.57, 4.33, 1.54], "Ga20": [5.93, 4.5, 0.95], "Ga22": [8.92, 9.55, 6.63], "Ga24": [3.81, 2.87, 8.31], "Ga25": [8.3, 10.04, 9.63], "Ga26": [7.07, 2.6, 9.34], "Ga35": [10.14, 0.97, 3.92], "Ga37": [6.09, 5.61, 8.48], "O42": [0.61, -0.18, 7.06], "O44": [-0.53, 0.23, 0.23], "O47": [6.21, 6.03, 6.65], "O50": [9.61, 2.84, 3.88], "O52": [3.81, 1.82, 10.0], "O58": [4.89, 8.74, 6.18], "O60": [8.07, 4.53, 2.59], "O61": [4.54, 7.09, 0.54], "O62": [6.69, 6.2, 1.36], "O64": [9.55, 9.07, 8.43], "O67": [2.41, 8.0, 9.57], "O69": [6.24, 0.59, 5.83], "O70": [4.76, 9.82, 8.72], "O72": [7.49, 10.05, 7.95], "O79": [8.7, 2.02, 8.55], "O80": [5.03, 4.83, 9.83], "O82": [0.08, 6.97, 9.63], "O84": [4.43, 2.17, 4.94], "O85": [4.49, 6.87, 8.48], "O86": [7.56, 8.3, 5.87], "O88": [2.14, 8.26, 7.12], "O89": [2.72, 4.33, 8.74], "O92": [8.9, 0.26, 5.18], "O96": [10.11, 8.22, 5.85], "O97": [7.45, 4.25, 8.62], "O100": [1.15, 1.78, 4.88], "W105": [0.77, 8.6, 8.57]}}]}